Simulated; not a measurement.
{"formula": "Ag2InAsSe4", "space_group": "P1", "property": "refractive index and optical absorption", "method": {"name": "r²SCAN+rVV10 by independent particles, moved to HSE06's gap, without excitons, local fields, phonons or spin–orbit coupling", "program": "dft", "known_error": "In our tests on 54 crystals with direct gaps over 1.2 eV, it missed the refractive index measured below the gap by 3% on average, while Abbe numbers were about a quarter too high, and absorption near the edge was often only half the measured."}, "notes": ["Local fields, which are strong in a molecule or a molecular ion, would lower the index most along its bonds, and can halve the birefringence.", "The onsets share the error of HSE06's gap. In our tests on 80 compounds of Cu or Ag, HSE06 missed the measured gap by 0.35 eV on average, and was usually too narrow.", "Coordinates of k are in the reciprocal axes of the conventional cell.", "The remaining notes are on the crystal's structure and ground state.", "r²SCAN+rVV10 puts Cu's and Ag's filled d levels too high, so such a compound's gap is typically 0.6 to 1.1 eV too narrow, and can close."], "caution": "Some of these results are doubtful; see the notes after them.", "values": {"refractive_index_at_long_wavelengths": 3.71, "electronic_permittivity": 13.8, "refractive_index_at_589_nm": 4.4, "refractive_index_at_589_nm_by_polarisation": {"at 15° from a": 3.84, "at 31° from b": 4.62, "at 37° from c": 4.69}, "birefringence_at_long_wavelengths": 0.356, "birefringence_at_589_nm": 0.848, "abbe_number": null, "onset_of_direct_absorption_at_1_per_μm_eV": 1.05, "onset_above_band_gap_eV": 0.31, "onset_of_direct_absorption_at_10_per_μm_eV": 1.54, "direct_absorption_at_589_nm_per_μm": 21, "efficiency_of_an_ideal_solar_cell_0.5_μm_thick_by_direct_absorption_percent": 19.3}, "structure": {"cell": {"a": 4.176, "b": 6.867, "c": 6.779, "alpha": 81.27, "beta": 71.57, "gamma": 91.04}, "sites": [["Ag", "1a", 0, 0, 0], ["Ag", "1a", 0.2463, 0.7743, 0.5511], ["In", "1a", 0.5165, 0.4987, 0.0401], ["As", "1a", 0.7974, 0.2607, 0.5124], ["Se", "1a", 0.2799, 0.127, 0.2704], ["Se", "1a", 0.6077, 0.8485, 0.8089], ["Se", "1a", 0.8698, 0.5923, 0.2908], ["Se", "1a", 1.0568, 0.3693, 0.7579]], "relaxed_in": "r²SCAN+rVV10", "starting_structure": "a calculated one from the Alexandria database"}, "ground_state": {"method": "r²SCAN+rVV10", "program": "dft", "energy_above_hull_meV_per_atom": 39, "magnetic_order": "none"}, "notes_on_the_results": {"notes": ["Every transition is moved up by 0.45 eV, which makes the least direct gap 0.99 eV, as in HSE06. The band gap in HSE06 is 0.74 eV, and without phonons nothing is absorbed between the two.", "The transition across r²SCAN+rVV10's least direct gap, at the zone-boundary point k = (0, 0.5, 0.5), is weak: its Kane energy 2|p|²/m is 0.22 eV, as a mean over polarisations. The first transition at that point whose mean Kane energy is 1 eV or more lies 1.48 eV higher.", "Some polarisation reaches 1 per μm at 1.00 eV, and at 1.23 eV all of them do, a spread of 0.22 eV. The first polarisation lies at 43° from b and the last at 27° from c, 86° apart.", "Up to 8 eV, the mean ε₂, smoothed by 0.1 eV, has a peak of 16 at 3.4 eV.", "Light of 589 nm lies above the direct gap, so the index there is the real part of a complex one, which we haven't tested and which can change fast with the wavelength. The mean index rises by 0.0448 from 656 to 486 nm, for an Abbe number of 75.9, which doesn't count, since the crystal absorbs at or near those wavelengths.", "Sunlight (AM1.5G) offers 58.0 mA/cm² above the band gap of 0.74 eV, of which a film 500 nm thick on a mirror, with no reflection at its front, absorbs 45.7 by direct transitions. With only the radiative loss of a perfect absorber with that gap, a film's efficiency would be 19.3%.", "The remaining notes are on the crystal's structure and ground state.", "The crystal's relaxation moved far from the starting structure."]}, "run_times": {"this_property": ["HSE06 single point with band energies (8 atoms, 84 k-points, bands at 9 k-points): 29 s on 16 vCPUs (AMD EPYC).", "HSE06 single point (8 atoms, 84 k-points): 31 s on 16 vCPUs (AMD EPYC).", "r²SCAN+rVV10 single point with independent-particle optics (8 atoms, 192 k-points, 96-point k-mesh for the optics, 100 bands, k·p interpolation between the k-points): 39 s on 16 vCPUs (AMD EPYC).", "r²SCAN+rVV10 single point with independent-particle optics (8 atoms, 192 k-points, 1 k-point for the optics, 13 empty bands): 27 s on 16 vCPUs (AMD EPYC).", "Together these used 34 vCPU-minutes."]}}